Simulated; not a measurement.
{"formula": "Y3NiGa10", "space_group": "Pmmm", "property": "plasma frequency and Fermi velocity", "method": {"name": "r²SCAN", "program": "The DFT code and BoltzTraP2 26.3.1", "known_error": "In our tests on 28 metals, its plasma frequencies missed the measured ones by 13% in the median and were mostly too high, most of all in the magnets Fe and FeSn, at 1.7 and 2.6 times the measured."}, "notes": ["BoltzTraP2 interpolated the bands from 939 irreducible k-points. The sums over the Fermi surface are at 300 K, without spin–orbit coupling. The plasma frequency is Drude's, unscreened. All electrons are taken to have one mean free path λ, which isn't calculated. Correlations that make electrons heavier are left out."], "values": {"plasma_frequency_eV": 3.76, "rms_fermi_velocity_1e5_m_per_s": 6.82, "resistivity_times_mean_free_path_1e-16_ohm_m2": 24.8, "lowest_plasma_frequency_eV": 2.38, "highest_plasma_frequency_eV": 4.31, "resistivity_times_mean_free_path_along_best_axis_1e-16_ohm_m2": 18.8, "resistivity_times_mean_free_path_along_worst_axis_1e-16_ohm_m2": 59.7}, "structure": {"cell": {"a": 4.138, "b": 4.181, "c": 15.108}, "sites": [["Y", "1a", 0, 0, 0], ["Y", "2r", 0, 0.5, 0.2478], ["Ni", "1g", 0, 0.5, 0.5], ["Ga", "2q", 0, 0, 0.4144], ["Ga", "2s", 0.5, 0, 0.1563], ["Ga", "2s", 0.5, 0, 0.3136], ["Ga", "2t", 0.5, 0.5, 0.0796], ["Ga", "2t", 0.5, 0.5, 0.4135]], "relaxed_in": "r²SCAN", "starting_structure": "a calculated one, made by putting other elements into a structure from the Materials Project or the Crystallography Open Database and relaxing it with the learned potential PET-OMat"}, "ground_state": {"method": "r²SCAN", "program": "dft", "energy_above_hull_meV_per_atom": 0, "magnetic_order": "none"}, "notes_on_the_results": {"notes": ["The plasma frequency is 4.31 eV along a, 4.27 along b and 2.38 along c, with a root mean square of 3.76. On their own k-mesh, these sums have 0.22 states per eV and atom at the Fermi level.", "The resistivity times λ is 18.8 × 10⁻¹⁶ Ω m² along a, 19.6 along b and 59.7 along c, with a harmonic mean of 24.8."]}, "run_times": {"this_property": ["r²SCAN single point with band energies, 7 runs (14 atoms, 168 k-points): from 13 s (bands at 70 k-points) to 39 s (bands at 939 k-points) on 16 vCPUs (AMD EPYC), summing to 3.0 min.", "BoltzTraP2, band interpolation and Boltzmann transport, 4 runs (14 atoms, 5 bands): from 4 s (70 irreducible k-points) to 9 s (939 irreducible k-points) on 4 vCPUs (AMD EPYC), summing to 22 s.", "Together these used 49 vCPU-minutes."]}}